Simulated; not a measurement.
{"formula": "Hg(CF3SO3)2·2H2O", "space_group": "P-1", "property": "relaxed structure and formation energy", "method": {"name": "r²SCAN+rVV10", "program": "dft", "known_error": "On molecular and organic crystals with hydrogen in our tests, none with a Hubbard U, it put 14 formation energies 0.1 eV per atom below their measured enthalpies, and made volumes 5% too small, on average. Its competing phases and elements may have used any of our builds. Put on one zero, their energies agreed within 0.13 meV per atom in nine of ten, but about one magnetic run in fifty ended in another state."}, "notes": ["The values with spin–orbit coupling rest on a further run, with no atom moved. All the others leave it out.", "The hull is built from a list of measured and predicted phases of these elements, in the same method. Most of those were relaxed by a learned potential and then loosely by DFT, which in a few left the potential's cell as it was.", "The cohesive energy is relative to free atoms, and not to free molecules.", "A label such as H1 counts that element's sites, in the structure's order.", "In a crystal of molecules, the gap in r²SCAN+rVV10 was typically 35 to 45% narrower than by G₀W₀ in our tests."], "caution": "Some of these results are doubtful; see the notes after them.", "values": {"formation_energy_eV_per_atom": -1.346, "energy_above_hull_meV_per_atom": 135, "cohesive_energy_eV_per_atom": 3.94, "band_gap_eV": 4.18, "gap_is_direct": true, "least_direct_gap_eV": 4.18, "density_g_per_cm3": 3.3, "volume_Å3_per_atom": 11.7, "magnetic_order": "none", "formation_energy_with_spin_orbit_eV_per_atom": -1.344, "band_gap_with_spin_orbit_eV": 4.14, "least_direct_gap_with_spin_orbit_eV": 4.14, "dimensions_of_bonding": 0, "is_polar": false, "nearest_neighbours_Å": {"H–O": 0.98, "C–F": 1.33, "S–O": 1.44, "Hg–O": 2.13}, "neighbours": {"Hg": "6 O (2 at 2.13 to 2.14 and 4 at 2.48 to 2.68 Å, the nearest two 177° apart) [1 more O at 2.89 Å]", "H1, H2, H3 and H4": "1 O at 0.98 to 0.99 Å, facing 1 O at 1.66 to 1.75 Å (O–H···O 160 to 177°)", "C1 and C2": "3 F at 1.33 Å and 1 S at 1.84 to 1.85 Å", "S1 and S2": "3 O at 1.44 to 1.47 Å and 1 C at 1.84 to 1.85 Å", "O1, O2, O6 and O8": "1 S at 1.45 to 1.47 Å and 1 Hg at 2.48 to 2.68 Å (S–O–Hg 103 to 144°)", "O3 and O7": "2 H at 0.98 to 0.99 Å (106 to 107° apart) and 1 Hg at 2.13 to 2.14 Å", "O4 and O5": "1 S at 1.44 to 1.47 Å", "F1, F2, F3, F4, F5 and F6": "1 C at 1.33 Å"}, "lowest_mixture_of_other_formulas": [{"formula": "HF", "space_group": "Cmc2_1", "share_of_atoms": 0.268, "formation_energy_eV_per_atom": -1.678, "structure_is_from": "our own calculations"}, {"formula": "CO2", "space_group": "Pa-3", "share_of_atoms": 0.261, "formation_energy_eV_per_atom": -1.384, "structure_is_from": "the Materials Project"}, {"formula": "SO2F2", "space_group": "P4_12_12", "share_of_atoms": 0.201, "formation_energy_eV_per_atom": -1.669, "structure_is_from": "the Materials Project"}, {"formula": "(H3O)SO3F", "space_group": "Pnma", "share_of_atoms": 0.12, "formation_energy_eV_per_atom": -1.352, "structure_is_from": "the Materials Project"}, {"formula": "HgSO3F", "space_group": "P-1", "share_of_atoms": 0.08, "formation_energy_eV_per_atom": -1.351, "structure_is_from": "our own calculations"}, {"formula": "Hg3S2F2", "space_group": "I2_13", "share_of_atoms": 0.07, "formation_energy_eV_per_atom": -0.923, "structure_is_from": "the Materials Project"}], "energy_above_that_mixture_meV_per_atom": 135}, "measured": ["Measured at 295 K: a = 7.878 Å, b = 7.977 Å, c = 9.831 Å, α = 98.34°, β = 98.78° and γ = 96.10° (Molla-Abbassi et al., Journal of the Chemical Society Dalton Transactions, 2002; COD 7011936). The relaxed volume is 10.1% smaller. In the measured cell, the relaxed fractional coordinates put the farthest atom 0.67 Å from its measured place.", "Measured: volume 13.02 Å³/atom (295 K, diffraction)."], "structure": {"cell": {"a": 7.854, "b": 7.928, "c": 8.995, "alpha": 99.53, "beta": 99.91, "gamma": 96.47}, "sites": [["Hg", "2i", 0.2121, 0.2291, 0.0094], ["H", "2i", 0.0724, 0.4426, 0.8348], ["H", "2i", 0.0595, 0.731, 0.194], ["H", "2i", 0.324, 0.0255, 0.201], ["H", "2i", 0.4898, 0.1458, 0.179], ["C", "2i", 0.0699, 0.7765, 0.5828], ["C", "2i", 0.4831, 0.6206, 0.3365], ["S", "2i", 0.1087, 0.8023, 0.7941], ["S", "2i", 0.3994, 0.7042, 0.1629], ["O", "2i", 0.0117, 0.6459, 0.823], ["O", "2i", 0.0287, 0.955, 0.8423], ["O", "2i", 0.0657, 0.316, 0.8204], ["O", "2i", 0.268, 0.8105, 0.2085], ["O", "2i", 0.2958, 0.8217, 0.8438], ["O", "2i", 0.3276, 0.5504, 0.0485], ["O", "2i", 0.3683, 0.1449, 0.1934], ["O", "2i", 0.4497, 0.1899, 0.8633], ["F", "2i", 0.1342, 0.6381, 0.5229], ["F", "2i", 0.1006, 0.2424, 0.4722], ["F", "2i", 0.1492, 0.9155, 0.544], ["F", "2i", 0.359, 0.507, 0.3638], ["F", "2i", 0.381, 0.4596, 0.6871], ["F", "2i", 0.4681, 0.251, 0.5429]], "relaxed_in": "r²SCAN+rVV10", "before_relaxation": {"source": "a measured one from the Crystallography Open Database", "space_group": "P-1", "cell": {"a": 7.878, "b": 7.977, "c": 9.831, "alpha": 98.34, "beta": 98.78, "gamma": 96.1}, "sites": [["Hg", "2i", 0.2163, 0.2394, 0.0046], ["H", "2i", 0.038, 0.435, 0.868], ["H", "2i", 0.04, 0.75, 0.185], ["H", "2i", 0.317, 0.032, 0.165], ["H", "2i", 0.483, 0.152, 0.176], ["C", "2i", 0.0638, 0.7938, 0.629], ["C", "2i", 0.4761, 0.655, 0.3421], ["S", "2i", 0.1198, 0.8002, 0.8122], ["S", "2i", 0.4016, 0.7083, 0.1705], ["O", "2i", 0.0123, 0.6536, 0.8405], ["O", "2i", 0.0616, 0.9555, 0.8732], ["O", "2i", 0.0683, 0.3239, 0.8359], ["O", "2i", 0.2679, 0.8165, 0.1923], ["O", "2i", 0.2994, 0.7937, 0.8366], ["O", "2i", 0.337, 0.5455, 0.0848], ["O", "2i", 0.3605, 0.1516, 0.1735], ["O", "2i", 0.45, 0.2005, 0.8674], ["F", "2i", 0.099, 0.65, 0.5605], ["F", "2i", 0.1018, 0.198, 0.4088], ["F", "2i", 0.1552, 0.922, 0.5882], ["F", "2i", 0.3513, 0.5636, 0.3824], ["F", "2i", 0.3912, 0.4299, 0.6653], ["F", "2i", 0.4725, 0.203, 0.5652]]}}, "notes_on_the_results": {"notes": ["DFT reaches this structure both by itself and after a learned potential has taken the relaxation's first steps. No distortion of lower symmetry was looked for, except any that an order of spins or orbitals brings, so the crystal may be unstable against one.", "The crystal's relaxation moved far from the starting structure.", "Its volume ends 10% smaller and its cell's c ends 9% shorter than in the measured structure from which it began. The calculation leaves out thermal and zero-point expansion.", "Through its 6 O, Hg shares corners with 4 S. Through its 3 F, each C shares no corner. Through its 3 O, each S shares corners with 2 Hg.", "The strongest bonds, judged by their lengths, form separate HgH₄CSO₅F₃ and CF₃SO₃ groups, and the shortest contact between those is H–O at 1.66 Å. That joins two of one kind of part, and not parts of different kinds. Between atoms other than H it is Hg–O at 2.55 Å.", "The formation energy is relative to solid Hg, H₂ molecules, graphite, orthorhombic S₈, O₂ molecules and F₂ molecules.", "No moments survive from a start with parallel spins.", "The band gap is direct, at the zone-boundary point k = (0, 0, 0.5). Here k is in the reciprocal axes of the conventional cell."]}, "run_times": {"relaxation_and_ground_state": ["The learned potential PET-MAD, first guess at the structure, which DFT may not use (46 atoms): 23 s on 4 vCPUs (AMD EPYC).", "r²SCAN+rVV10 single point, 3 runs (46 atoms, 18 k-points): from 9 s to 27 s (spin-polarised) on 16 vCPUs (Intel Xeon), summing to 57 s.", "r²SCAN+rVV10 relaxation, 4 runs (46 atoms): from 31 s (12 k-points, 9 steps) to 50 s (18 k-points, 13 steps) on 16 vCPUs (Intel Xeon), summing to 2.7 min.", "r²SCAN+rVV10 single point with band energies, 2 runs (46 atoms, 18 k-points): 26 s (bands at 54 k-points) and 70 s (bands at 106 k-points) on 16 vCPUs (Intel Xeon).", "r²SCAN+rVV10+SOC single point with band energies (46 atoms, 18 k-points, bands at 12 k-points): 69 s on 16 vCPUs (Intel Xeon).", "Together these used 1.7 vCPU-hours."]}}